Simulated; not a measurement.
{"formula": "Cs2NaCaBr5", "space_group": "Cmc2_1", "property": "band gap", "method": {"name": "HSE06, without phonons or spin–orbit coupling, but for the values that name the coupling", "program": "dft"}, "notes": ["The change that spin–orbit coupling makes to the gap is from HSE06 made self-consistent with it."], "caution": "The crystal's structure or ground state is in some doubt; see the notes after the results.", "structure": {"cell": {"a": 4.499, "b": 19.505, "c": 14.817}, "sites": [["Cs", "4a", 0, 0.1074, 0], ["Cs", "4a", 0, 0.1399, 0.3912], ["Na", "4a", 0, 0.4875, 0.2234], ["Ca", "4a", 0, 0.2061, 0.6803], ["Br", "4a", 0, 0.0619, 0.6339], ["Br", "4a", 0, 0.2828, 0.053], ["Br", "4a", 0, 0.3143, 0.3075], ["Br", "4a", 0, 0.3551, 0.6933], ["Br", "4a", 0, 0.4937, 0.9062]], "relaxed_in": "r²SCAN+rVV10", "starting_structure": "a calculated one from the Alexandria database"}, "values": {"band_gap_eV": 5.36, "gap_type": "direct", "valence_top_at": "Γ", "conduction_bottom_at": "Γ", "least_direct_gap_eV": 5.36, "band_gap_with_spin_orbit_eV": 5.2, "least_direct_gap_with_spin_orbit_eV": 5.2}, "ground_state": {"method": "r²SCAN+rVV10", "program": "dft", "energy_above_hull_meV_per_atom": 47, "band_gap_eV": 4.71, "magnetic_order": "none"}, "notes_on_the_results": {"notes": ["The remaining notes are on the crystal's structure and ground state.", "The crystal's relaxation moved far from the starting structure."], "on_the_method": {"known_error": "In our tests on ten ionic halides to which it gave 4 to 6 eV, HSE06 was 1.1 to 2.6 eV narrower than the measured band gap."}}, "run_times": {"this_property": ["HSE06 single point with band energies (18 atoms, 10 k-points, bands at 4 k-points): 27 s on 32 vCPUs (Intel Xeon).", "r²SCAN+SOC single point with band energies (18 atoms, 10 k-points, with a search for the band edges over many further k-points): 29 s on 16 vCPUs (Intel Xeon).", "HSE06+SOC single point (18 atoms, 10 k-points): 1.9 min on 32 vCPUs (Intel Xeon).", "r²SCAN single point (18 atoms, 20 k-points): 26 s on 4 vCPUs (Intel Xeon).", "r²SCAN single point (18 atoms, 80 k-points): 10 s on 16 vCPUs (Intel Xeon).", "r²SCAN single point with band energies (18 atoms, 20 k-points, bands at 28 k-points): 9 s on 16 vCPUs (AMD EPYC).", "r²SCAN single point with band energies (18 atoms, 20 k-points, bands at 4 k-points): 17 s on 4 vCPUs (AMD EPYC).", "Together these used 90 vCPU-minutes."]}}